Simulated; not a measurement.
{"title": "H₂S(g) → SH* + H*, at neighbouring atoms of two dimers in one row (bare Si and bare Si) on otherwise H-covered Si(001)-2×1", "sort": "dissociative adsorption", "process": "epitaxy on Si from the vapour, or its doping, pretreatment or contamination", "equation": "H₂S(g) → SH* + H*", "surface": "H-covered Si(001)-2×1: rows of dimers, eight to a cell. Each dangling bond bears H, except at the reacting site. The site is neighbouring atoms of two dimers in one row (Si and Si), which are bare. What it costs to uncover a site isn't counted. In the equation, * marks a group on the surface.", "molecules": ["hydrogen sulfide"], "series": [{"series": "dissociative adsorption, as the reaction changes (crystal: Si; face: (001)-2×1; cover of the other sites: H; at neighbouring atoms of two dimers in one row (bare Si and bare Si))", "what_changes": "the reaction", "here": "H₂S(g) → SH* + H*"}, {"series": "dissociative adsorption, as the cover of the other sites changes (reaction: H₂S(g) → SH* + H*; crystal: Si; face: (001)-2×1; at neighbouring atoms of two dimers in one row (bare Si and bare Si))", "what_changes": "the cover of the other sites", "here": "H"}, {"series": "dissociative adsorption, as the site changes (reaction: H₂S(g) → SH* + H*; crystal: Si; face: (001)-2×1; cover of the other sites: H)", "what_changes": "the site", "here": "at neighbouring atoms of two dimers in one row (bare Si and bare Si)"}], "method": {"slab": "The slab has 7 atomic layers, and was built at the bulk's r²SCAN+rVV10 lattice constants. Its lowest two layers are held, as is the underside's ending of H. The top's reconstruction and cover were chosen, and weren't tested against others. For this record DFT relaxed all but the 64 held atoms of the slab's 158 (Si₁₁₂H₄₆), in a periodic cell of 15.37 by 15.37 Å at 90° (2.36 nm²) that is 25 Å high.", "dft": "Plane-wave PAW DFT in our DFT code, with a cutoff of 510 eV (around which the plane waves fade out), the single k-point (0.25, 0.25), Gaussian smearing of 0.02 eV and a dipole correction. Each gas is one molecule in a box, at the same cutoff. Structures were converged on r²SCAN+rVV10's own forces, to 0.03 eV/Å unless a doubt says otherwise, by our optimiser, in which a learned potential only chooses the next point. Each energy is then a single point with a search for lower electronic states, magnetic ones included. The values in HSE06-D3(BJ), rev-vdW-DF2 and RPBE are such single points on r²SCAN+rVV10's structures, and not those methods' own minima or saddles. RPBE has no dispersion term, so can put a state that dispersion binds, as it does a large adsorbed molecule, far too high.", "search": "Paths were searched with the potential PET-MAD (PET-MAD-S 1.6, learned from r²SCAN without spin), with D3(BJ) added. From 2 choices of reacting atoms it relaxed 80 poses with the bonds half made, tried to climb from 5 of them to saddles, and drove the bonds from 10 other starts, and found 10 paths, repeats included. One of the lowest paths was then tried in DFT. A lower path, or another reaction altogether, may exist. Any barrier between the gas and the path's start wasn't searched for in DFT.", "zero_point_terms": "They are harmonic, from the vibrations of 12 atoms at and around the reacting bonds, with all the others held. Each is for r²SCAN+rVV10's own states, and needn't suit a method whose value is between others."}, "known_errors": ["This sort of step missed our check against measurements. Against 3 measured activation energies of hydrides' and HCl's sticking on Si(001) and Ge(001), with zero-point terms added and the lowest of our mechanisms for each, r²SCAN+rVV10 was off by 0.33 eV on average (98% of their mean size), and too low in each. On the same structures the error was 0.26 eV (77%) in HSE06-D3(BJ), 0.21 eV (62%) in rev-vdW-DF2, 0.19 eV (57%) in RPBE. An apparent activation energy of sticking is only a rough measure of the saddle's energy from the gas.", "In 94 random steps of this kind, a second search with two to four times the tries found a path more than 0.1 eV lower, or one with no barrier, in 6, where barriers averaged 1.0 eV. Six slower ones hadn't ended, and neither search can find a mechanism that wasn't among its routes.", "On our structures, mostly of non-metals, VASP's single points repeated 133 of r²SCAN+rVV10's barriers to 0.008 eV on average (1% of their mean size), and 159 reaction energies to 0.012 eV (1%). A finer k-mesh moved such values by under 0.01 eV on average (under 1%), and by 0.17 eV at most.", "Energies are electronic ones, extrapolated to no smearing, with no zero-point, thermal or entropy terms and no spin–orbit coupling. They hold for this slab and coverage, and the slab's size wasn't varied for this case."], "reacting_bonds": {"site_and_mechanism": "SH goes to a surface Si atom and H to the other", "bonds_to_form": ["S159–Si15", "H160–Si11"], "bonds_to_break": ["S159–H160"]}, "outcome": "No barrier was found along this path. DFT followed it downhill to the reacted state. It starts 0.20 eV below the reactants apart, with the gas's nearest atom 2.6 Å from one of the surface's. That took a rough scan of the bonds' lengths out of a shallow minimum, which rose by no more than 0.04 eV.", "values": [{"quantity": "barrier from the path's start to its end", "definition": "No saddle was found, in r²SCAN+rVV10. The other methods didn't test that.", "eV": {"r²SCAN+rVV10": 0.0}}, {"quantity": "adsorption energy", "definition": "The energy of the path's start less that of the reactants apart. It's negative where the gas binds, before it reacts. Only places near the reacting sites were searched.", "eV": {"r²SCAN+rVV10": -0.2, "HSE06-D3(BJ)": -0.27, "rev-vdW-DF2": -0.24, "RPBE": 0.04}, "agreement": "The slab's 3 methods with dispersion agree on the sign, and span 0.07 eV, or 35% of r²SCAN+rVV10's value. RPBE, without dispersion, has the opposite sign to r²SCAN+rVV10.", "zero_point_term_to_add_eV": {"r²SCAN+rVV10": 0.02}}, {"quantity": "reaction energy", "definition": "The energy of the path's end less that of the reactants apart. It's negative where the step releases energy. The product is the minimum in which this path ends, and may not be the lowest.", "eV": {"r²SCAN+rVV10": -2.85, "HSE06-D3(BJ)": -2.89, "rev-vdW-DF2": -2.8, "RPBE": -2.42}, "agreement": "The slab's 3 methods with dispersion agree on the sign, and span 0.09 eV, or 3% of r²SCAN+rVV10's value. RPBE, without dispersion, has the same sign as r²SCAN+rVV10.", "zero_point_term_to_add_eV": {"r²SCAN+rVV10": 0.07}}], "states": {"about": "All of these are r²SCAN+rVV10's, unless a key names another method. An atom's number is its place in the cell, and a bonded neighbour is any atom within about 1.3 times the sum of the covalent radii, which at a saddle can be a mere contact. Energies count from the surface before the step, with any arriving gas far away. Stiff vibrations are the harmonic ones above 1300 cm⁻¹, of the atoms around the reacting bonds alone. Bader's charges are left out where their basins were doubtful, and on a slab with covalent bonds between like atoms, where their signs can mislead. Löwdin's are on another scale, and are too positive by the electrons that their orbitals miss, as their mean shows. Atoms' moments are Hirshfeld's. A slab's gap and edges are those of the whole thin slab at its k-points, surface states and underside included, so they aren't the material's own. Those points omit Γ, so they can overstate even the slab's gap, and serve only to compare states. Where a molecule has no bound empty level, its LUMO is a state of its box. The dipole is the whole cell's, and is positive where its positive end is on top.", "in_order": [{"state": "the surface before the step", "is": "a minimum", "stiff_vibrations_per_cm": [2157, 2160], "bonded_neighbours_Å": {"Si11": "Si27 2.34, Si23 2.34, Si12 2.40", "Si15": "Si31 2.34, Si27 2.34, Si16 2.40"}, "loewdin_charges_e": {"Si11": 0.03, "Si15": 0.02, "mean of all atoms": 0.04}, "moments_muB": {"cell": 0.0, "Si15": -0.57, "Si11": 0.57}, "gap_eV": {"r²SCAN+rVV10": 1.24, "HSE06-D3(BJ)": 1.55}, "band_edges_from_the_vacuum_eV": {"r²SCAN+rVV10": {"highest_filled": -5.13, "lowest_empty": -3.89}, "HSE06-D3(BJ)": {"highest_filled": -5.3, "lowest_empty": -3.74}}, "dipole_e_Å": 0.19}, {"state": "the arriving gas", "is": "a molecule of H₂S", "lengths_Å": {"S159–H160": 1.34}, "stiff_vibrations_per_cm": [2704, 2718], "bonded_neighbours_Å": {"S159": "H160 1.34, H161 1.34", "H160": "S159 1.34"}, "loewdin_charges_e": {"S159": -0.18, "H160": 0.17, "mean of all atoms": 0.05}, "homo_lumo_gap_eV": {"r²SCAN+rVV10": 6.17, "HSE06-D3(BJ)": 6.45}}, {"state": "the path's start", "is": "a minimum", "energy_eV": -0.2, "lengths_Å": {"S159–Si15": 3.48, "H160–Si11": 2.63, "S159–H160": 1.36}, "stiff_vibrations_per_cm": [2150, 2161, 2496, 2700], "bonded_neighbours_Å": {"Si11": "Si27 2.34, Si23 2.34, Si12 2.40", "Si15": "Si27 2.34, Si31 2.34, Si16 2.40", "S159": "H161 1.34, H160 1.36", "H160": "S159 1.36"}, "loewdin_charges_e": {"Si11": -0.01, "Si15": 0.03, "S159": -0.13, "H160": 0.14, "mean of all atoms": 0.04}, "moments_muB": {"cell": 0.0, "Si15": -0.51, "Si11": 0.5}, "gap_eV": {"r²SCAN+rVV10": 0.97, "HSE06-D3(BJ)": 1.28}, "dipole_e_Å": 0.18}, {"state": "the path's end", "is": "a minimum", "energy_eV": -2.85, "lengths_Å": {"S159–Si15": 2.16, "H160–Si11": 1.49, "S159–H160": 3.89}, "stiff_vibrations_per_cm": [2155, 2159, 2167, 2651], "bonded_neighbours_Å": {"Si11": "H160 1.49, Si27 2.36, Si23 2.36, Si12 2.41", "Si15": "S159 2.16, Si27 2.36, Si31 2.36, Si16 2.41", "S159": "H161 1.35, Si15 2.16", "H160": "Si11 1.49"}, "loewdin_charges_e": {"Si11": 0.15, "Si15": 0.26, "S159": -0.22, "H160": -0.04, "mean of all atoms": 0.04}, "gap_eV": {"r²SCAN+rVV10": 1.97, "HSE06-D3(BJ)": 2.43}, "dipole_e_Å": 0.11}]}, "structures": {"about": "Positions in Å of the reacting groups and the atoms that hold them, with the vacuum along +z. The slab is periodic in its plane, so two bonded atoms may be printed a cell apart. The minima and saddles are r²SCAN+rVV10's.", "the path's start": "Si11 8.42 7.68 14.91; Si12 10.82 7.69 14.98; Si15 8.42 11.54 14.95; Si16 10.82 11.54 14.99; Si23 7.79 5.75 13.75; Si27 7.77 9.62 13.78; Si31 7.79 13.46 13.76; S159 8.52 9.95 18.05; H160 8.38 8.86 17.26; H161 7.21 10.24 17.96", "the path's end": "Si11 8.40 7.69 14.99; Si12 10.81 7.69 14.99; Si15 8.40 11.53 14.98; Si16 10.81 11.53 14.98; Si23 7.80 5.77 13.77; Si27 7.80 9.60 13.76; Si31 7.79 13.46 13.76; S159 7.79 11.52 17.05; H160 7.86 7.69 16.38; H161 6.47 11.50 16.78"}, "run_times": ["relaxations with the learned potential PET-MAD and D3(BJ) (158 atoms): 51 s on 8 vCPUs (AMD EPYC).", "r²SCAN+rVV10 relaxation in our DFT code, with the learned potential PET-MAD choosing the steps, 5 runs (158 atoms): 43 to 257 s each on 16 vCPUs (AMD EPYC, Intel Xeon).", "r²SCAN+rVV10 single point in our DFT code, with a search for lower electronic states, 7 runs (158 to 161 atoms): 205 to 313 s each on 16 vCPUs (AMD EPYC, Intel Xeon).", "search for the step's paths with the learned potential PET-MAD and D3(BJ) (161 atoms): 1,256 s on 16 vCPUs (AMD EPYC).", "r²SCAN+rVV10 relaxation of a molecule in our DFT code, with the learned potential PET-MAD choosing the steps (3 atoms): 16 s on 8 vCPUs (AMD EPYC).", "r²SCAN+rVV10 single point of a molecule in our DFT code, with a search for lower electronic states (3 atoms): 17 s on 8 vCPUs (AMD EPYC).", "r²SCAN+rVV10 search for saddles and their ends in our DFT code, with the learned potential PET-MAD choosing the steps (161 atoms): 1,511 s on 16 vCPUs (AMD EPYC).", "rev-vdW-DF2 single point of a molecule in our DFT code, with a search for lower electronic states (3 atoms): 11 s on 8 vCPUs (AMD EPYC).", "RPBE single point of a molecule in our DFT code, with a search for lower electronic states (3 atoms): 8 s on 8 vCPUs (AMD EPYC).", "HSE06-D3(BJ) single point of a molecule in our DFT code, with a search for lower electronic states (3 atoms): 14 s on 8 vCPUs (AMD EPYC).", "rev-vdW-DF2 single point in our DFT code, with a search for lower electronic states (158 atoms): 177 s on 16 vCPUs (AMD EPYC).", "RPBE single point in our DFT code, with a search for lower electronic states (158 atoms): 117 s on 16 vCPUs (AMD EPYC).", "HSE06-D3(BJ) single point in our DFT code, with a search for lower electronic states (158 atoms): 20 s on one H200.", "rev-vdW-DF2 single points on 2 structures in our DFT code, with a search for lower electronic states (161 atoms): 395 s on 16 vCPUs (Intel Xeon).", "RPBE single points on 2 structures in our DFT code, with a search for lower electronic states (161 atoms): 434 s on 16 vCPUs (Intel Xeon).", "HSE06-D3(BJ) single points on 2 structures in our DFT code, with a search for lower electronic states (161 atoms): 43 s on one H100.", "r²SCAN+rVV10 force constants by finite differences in our DFT code, 3 runs (158 to 161 atoms): 2,165 to 5,653 s each on 16 vCPUs (AMD EPYC, Intel Xeon).", "r²SCAN+rVV10 force constants by finite differences in our DFT code (3 atoms): 31 s on 8 vCPUs (AMD EPYC)."]}